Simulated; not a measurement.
{"formula": "YbZn13", "space_group": "Fm-3c", "property": "orbital make-up of the electronic states", "method": {"name": "r²SCAN, with Löwdin's projections of the states", "program": "our DFT code", "known_error": "In our tests on 61 crystals, our DFT code and VASP agreed within 0.05 eV on a centre and 1 point on a share nine times in ten, but another choice of orbitals often changes a share by 10 to 60% of itself, and typically moves a centre by 0.1 eV, or by 0.3 for an early metal's d and 0.7 for a metal's p."}, "notes": ["Our DFT code projects the states on free atoms' orbitals, made orthogonal by Löwdin's method, and our own script averages over energy, so counts and shares are approximate.", "A shell's centre is the mean energy of the middle 80% of its filled states, over all its element's atoms, and its marks are the means around their 10% and 90% points. Its count includes its share of the bonds, so a formally empty shell has one too.", "In our tests against measurement (in arXiv:1505.05245 and arXiv:2007.11150), r²SCAN put the d states of Zn and Cd 1.6 to 3.2 eV too high.", "Energies are from the Fermi level, and states are counted down to −12 eV, or −17 for Yb 5d and Zn 3d. A shell may have gaps between its marks, so its centre is a mean and needn't be a level. Weight in a distant band can pull a mark far out, and the centre too.", "Densities of states are of both spins, and are converged to about 5%, except beside narrow peaks and in dips. Those at the Fermi level are averaged over about 0.1 eV, so beside a steep edge they take in its tail.", "The d shell of Yb is wide enough to take in part of the neighbours' states, so its weight in the filled states and at the Fermi level can be too high.", "These states are calculated without spin–orbit coupling, which would split Yb 4f.", "The remaining notes are on the crystal's structure and ground state.", "r²SCAN binds trivalent Yb too weakly, by about 0.6 eV for each Yb atom beyond its usual error, and divalent YbCl₂ by 0.4, in our tests against measurement. It also puts Yb's filled 4f levels too high, which narrows the gap of a compound of divalent Yb or closes it."], "caution": "Some of these results are doubtful; see the notes after them.", "structure": {"cell": {"a": 11.991}, "sites": [["Yb", "8a", 0.25, 0.25, 0.25], ["Zn", "8b", 0, 0, 0], ["Zn", "96i", 0, 0.1205, 0.1797]], "relaxed_in": "r²SCAN", "starting_structure": "a calculated one from the Materials Project"}, "values": {"filled_shells": {"Yb 5d": {"electrons_per_atom": 2.8, "centre_eV": -3.31, "lower_mark_eV": -8.5, "upper_mark_eV": -0.7}, "Yb 4f": {"electrons_per_atom": 13.8, "centre_eV": -0.37, "lower_mark_eV": -0.4, "upper_mark_eV": -0.3}, "Zn 3d": {"electrons_per_atom": 10.0, "centre_eV": -8.14, "lower_mark_eV": -8.9, "upper_mark_eV": -7.5}}, "states_at_the_fermi_level_per_eV_per_atom": 0.17, "mean_states_per_eV_per_atom_in_ranges_from_the_fermi_level": {"−1.5 to 0 eV": 0.87, "−0.3 to 0 eV": null, "0 to 0.3 eV": 0.24, "0 to 1.5 eV": 0.25}, "shares_at_the_fermi_level_percent": {"Yb 5d": 19, "Yb 4f": 12, "Zn 3d": 2, "the rest": 66}, "states_at_the_fermi_level_per_eV_per_atom_of_its_element": {"Yb 5d": 0.45, "Yb 4f": 0.29, "Zn 3d": 0.005}}, "ground_state": {"method": "r²SCAN", "program": "our DFT code", "energy_above_hull_meV_per_atom": 0, "magnetic_order": "none"}, "notes_on_the_results": {"notes": ["No value is given for the mean density of states from −0.3 to 0 eV, since the k-mesh may be too coarse for it.", "Within 1.5 eV of the Fermi level the density of states, per eV and atom and averaged over about 0.1 eV, is highest (5.01) at −0.35 eV. It stays above half of that from −0.47 to −0.28 eV. Within 1.5 eV of the Fermi level it is lowest (0.15) at −0.65 eV.", "The rest of the states lies in shells that aren't named, such as most elements' outer s, or in no orbital, as between the atoms. At the Fermi level it is so large that the named shells are a poor description. Most metals' empty p shells aren't projected on, so their neighbours' counts and shares take in part of that weight."]}, "run_times": {"this_property": ["Our DFT code, r²SCAN single point with density of states (28 atoms, 5×5×5 k-mesh, 10×10×10 k-mesh for the density of states): 53 s on 16 vCPUs (AMD EPYC)."]}}